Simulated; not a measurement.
{"formula": "MgZn2Te3", "space_group": "Cc", "property": "surface energy and band edges", "of": {"face": "(1 0 1)", "terminations": ["MgZn2Te3, with MgZn2Te3 at 2.19 Å beneath it as cut", "MgZn2Te3, with MgZn2Te3 at 2.19 Å beneath it as cut"]}, "method": {"name": "r²SCAN+rVV10 on a slab, with HSE06 for the band edges that are marked so", "program": "dft", "known_error": "In our tests on ten faces, ionisation energies were on average 0.4 eV off in HSE06 and 0.8 in r²SCAN, and up to 1.1 and 1.7 too low (MgO), and seven faces' affinities 0.3 and 0.4 eV off on average, and up to 0.9 and 1.2; the surface energy is untested."}, "notes": ["The cut breaks 4.9 Zn–Te (2.63 to 2.65 Å) and 2.5 Mg–Te (2.76 to 2.78 Å) bonds per nm², for the two new faces together.", "The slab's two sides end in the same planes, but their atoms may lie differently, so its energy and stress are their means, and any pair of numbers has one for each.", "The slab is bare and stoichiometric. A learned potential (PET-OMat) chose its cut and starting positions, from which r²SCAN+rVV10 relaxed it, with its middle held. A reconstruction may have been missed.", "The remaining notes are on the crystal's structure and ground state.", "The gap in r²SCAN+rVV10 is typically 20 to 30% too narrow, by our tests.", "With spin–orbit coupling a gap in r²SCAN+rVV10 is usually too narrow, so it needn't be nearer the real one than the gap without."], "structure": {"cell": {"a": 7.594, "b": 13.187, "c": 7.57, "beta": 109.24}, "sites": [["Mg", "4a", 0, 0.0854, 0], ["Zn", "4a", 0.0005, 0.2537, 0.4993], ["Zn", "4a", 0.0011, 0.417, -0.0005], ["Te", "4a", 0.3681, 0.4094, 0.1139], ["Te", "4a", 0.3702, 0.2424, 0.6284], ["Te", "4a", 0.3875, 0.082, 0.1295]], "relaxed_in": "r²SCAN+rVV10", "starting_structure": "a calculated one from the Alexandria database", "slab": {"atoms": 96, "thickness_A": 17.6, "surface_cell": {"a": 12.36, "b": 13.19, "gamma": 90.0}}}, "values": {"mean_surface_energy_J_per_m2": 0.44, "ionisation_energy_eV": [5.61, 5.61], "electron_affinity_eV": [3.44, 3.44], "ionisation_energy_hse06_eV": [5.86, 5.86], "electron_affinity_hse06_eV": [3.27, 3.27], "mean_tensile_surface_stress_averaged_over_directions_N_per_m": 0.3, "outer_atoms_move_out_from_slab_middle_A": [{"Te": 0.18, "Mg": -0.45, "Zn": -0.58}, {"Te": {"least": 0.15, "greatest": 0.26}, "Mg": -0.51, "Zn": -0.57}]}, "ground_state": {"method": "r²SCAN+rVV10", "program": "dft", "energy_above_hull_meV_per_atom": 15, "magnetic_order": "none"}, "notes_on_the_results": {"notes": ["The values leave out spin–orbit coupling, which takes the crystal's gap from 2.17 to 1.92 eV, and can move both band edges."]}, "run_times": {"this_property": ["The learned potential PET-OMat, first guess at the structure, which DFT may not use (12 atoms): 9 s on 4 vCPUs (AMD EPYC).", "The learned potential PET-OMat, screening and relaxations of candidate slabs, 3 runs (at most 128 atoms): from 49 s (1 face) to 5.6 min (15 faces) on 16 vCPUs, summing to 7.6 min.", "r²SCAN+rVV10 single point, 9 runs: from 13 s (12 atoms, 33 k-points) to 5.5 min (36 atoms, 9 k-points, cell with vacuum) on 4 vCPUs, summing to 12 min.", "r²SCAN+rVV10 single point, 9 runs (cell with vacuum): from 16 s (60 atoms, 1 k-point) to 92 s (96 atoms, 4 k-points) on 16 vCPUs (AMD EPYC), summing to 7.9 min.", "r²SCAN+rVV10 relaxation in a fixed cell (24 atoms, 9 k-points, cell with vacuum, 4 steps): 4 s on one H100 GPU.", "r²SCAN+rVV10 relaxation in a fixed cell, 6 runs (cell with vacuum, 5 steps): from 43 s (36 atoms, 9 k-points) to 2.0 min (96 atoms, 3 k-points) on 16 vCPUs (AMD EPYC), summing to 7.0 min.", "r²SCAN+rVV10 relaxation in a fixed cell (24 atoms, 9 k-points, cell with vacuum, 4 steps): 74 s on 4 vCPUs (Intel Xeon Platinum 8488C).", "r²SCAN+rVV10 single point with band energies, 4 runs (cell with vacuum): from 63 s (36 atoms, 9 k-points, bands at 20 k-points) to 4.3 min (96 atoms, 4 k-points, bands at 12 k-points) on 16 vCPUs (AMD EPYC), summing to 11 min.", "r²SCAN+rVV10 single point with band energies (12 atoms, 3×3×3 k-mesh, bands at 1 k-point): 16 s on 4 vCPUs (Intel Xeon 6975P-C).", "HSE06 single point with band energies (12 atoms, 3×3×3 k-mesh, bands at 3 k-points): 28 s on 16 vCPUs (AMD EPYC).", "HSE06 single point, 4 runs (cell with vacuum): from 4.0 min (24 atoms, 4 k-points) to 58 min (60 atoms, 2 k-points) on 16 vCPUs (AMD EPYC), summing to 76 min.", "Together these used 30 vCPU-hours and 4 s of an H100.", "These runs were for 4 cuts of its faces together."]}}